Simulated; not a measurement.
{"formula": "Ba3InTe2O9", "space_group": "P-3m1", "property": "optical response and colour of a metal", "method": {"name": "r²SCAN", "program": "dft", "known_error": "In our tests on 21 metals, its reflectance near 633 nm missed the measured one by 4 percentage points in the median, but by 19 to 28 in copper, TiN and AuAl₂, and in an earlier test by 38 in VN."}, "notes": ["The spectrum is that of independent particles, without local fields or spin–orbit coupling. The free electrons' damping isn't calculated, but taken as 0.1 eV. The transitions between bands are smeared by 0.1 eV, and their lifetimes, which would smooth peaks and dips, are left out.", "A reflectance is a flat surface's at normal incidence, and the colour is that of its mirror reflection in daylight. They and ε are means over polarisations. The film is free-standing and has that mean ε, and the sunlight is AM1.5G. The sphere is far smaller than the wavelength, and a value for a range is a mean over photon energy. The dip is the lowest clear local minimum from 390 to 750 nm, and its place is only rough.", "The lowest plasmon is taken as the first energy at which ε₁ rises through zero with an ε₂ under 2, or under 5 if that zero is sharp. The strongest peak of energy loss can lie far higher."], "caution": "The crystal's structure or ground state is in some doubt; see the notes after the results.", "values": {"unscreened_plasma_energy_of_free_electrons_eV": 2.58, "least_unscreened_plasma_energy_over_polarisations_eV": 2.52, "polarisation_of_plasmon_and_onset": "none, as they are those of the mean ε", "lowest_plasmon_eV": 0.97, "interband_onset_eV": 1.21, "width_of_clear_window_above_plasmon_eV": 0.24, "reflectance_percent": {"450 nm": 12, "550 nm": 22, "633 nm": 19, "650 nm": 19}, "permittivity_at_633_nm": {"ε1": 4.5, "ε2": 3.2}, "dip_in_reflectance": {"wavelength_nm": 490, "reflectance_percent": 9}, "interband_ε2": {"0.5 eV": 0.01, "0.75 eV": 0.13, "1 eV": 0.56, "1.25 eV": 1.1, "1.5 eV": 1.9, "2 eV": 3.3, "3 eV": 1.8, "5 eV": 2.7}, "colour_CIELAB": {"L*": 51, "a*": -1, "b*": 18, "C*": 18}, "sunlight_absorbed_by_an_opaque_piece_percent": 78, "daylight_through_a_10_nm_film_percent": 68, "width_of_hyperbolic_range_eV": 0.0, "absorption_of_a_small_sphere_in_water_um2_per_um3": {"400 to 700 nm": 11, "700 to 1350 nm": 5.8}, "mean_interband_ε2_from_800_to_2500_nm": 0.72}, "structure": {"cell": {"a": 5.996, "c": 7.344}, "sites": [["Ba", "1a", 0, 0, 0], ["Ba", "2d", "1/3", "2/3", 0.331], ["In", "1b", 0, 0, 0.5], ["Te", "2d", "1/3", "2/3", 0.8253], ["O", "3e", 0.5, 0, 0], ["O", "6i", 0.1722, 0.8278, 0.6679]], "relaxed_in": "r²SCAN", "starting_structure": "a calculated one from the Alexandria database"}, "ground_state": {"method": "r²SCAN", "program": "dft", "energy_above_hull_meV_per_atom": 122, "magnetic_order": "none"}, "notes_on_the_results": {"notes": ["The free electrons' plasma energy is 2.58 eV (2.6 across c and 2.5 along c). With the transitions between bands, the lowest plasmon lies at 0.97 eV, where the mean ε₁ rises through zero and ε₂, with the free electrons' part, is 1.2. By axis, the lowest plasmons are: 1.00 eV across c and 0.91 eV along c.", "Up to 8 eV, the mean ε₂ of the transitions between bands has local peaks of 4.6 at 2.2 eV, 2.4 at 3.7 eV and 4.8 at 7.4 eV. It first reaches 1 at 1.21 eV. It stays under 1 from the plasmon up to 1.21 eV, which is a clear window of 0.24 eV.", "Between 0.5 and 5 eV, a small sphere of it in water absorbs with its most prominent peak at 0.82 eV, where its cross-section for each volume is 52 μm² per μm³ and ε is −3.4 + 1.3i for the polarisation that absorbs most. The sphere's plasmon needs ε₁ near −3.5 and a small ε₂.", "From 0.92 eV to 0.99 eV, ε₁ is negative for one polarisation and positive for another. But to count as hyperbolic it has to be larger in size than ε₂ in both, and no such range is 0.05 eV wide. Within that stretch it comes nearest at 0.96 eV, where ε is −0.57 + 1.0i across c and 0.73 + 1.6i along c.", "The remaining notes are on the crystal's structure and ground state.", "By the formula's charges, its Te has a partly filled s shell, so in the real crystal those ions may split into two valences and open a gap. In our tests BaBiO₃, SrBiO₃ and BiO₂ were metals with one Bi site, but had gaps in lower forms with two."]}, "run_times": {"this_property": ["r²SCAN single point with independent-particle optics (15 atoms, 288 k-points, 150 bands, k·p interpolation between the k-points): 78 s on 4 vCPUs (AMD EPYC)."]}}